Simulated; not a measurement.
{"material": "WRh₃ on Ge(001)", "family": "metallic compounds on silicon and germanium", "design": {"semiconductor": "Ge", "face": "(001)", "contact": "WRh3"}, "name": "WRh₃ on Ge(001)", "semiconductor": "Ge", "semiconductor_face": "(001)", "contact": "WRh3", "contact_structure": "relaxed from COD 1523678", "contact_space_group": "P6_3/mmc", "spin": "none, so any magnetic order is left out", "terminating_element": null, "segregated_element": null, "method": "Periodic cells of alternating semiconductor and contact, each with two interfaces and its own orientation of the contact, which takes the strain. The learned potential PET-MAD chose each cell's endings and arrangement. Our DFT code then relaxed all but the semiconductor's middle in r²SCAN (PAW, 480 eV). A barrier joins r²SCAN's Fermi level to the bulk's HSE06 band edges through the electrostatic potential in that middle, with spin–orbit coupling in the valence edge. It and the interface energy are means of the cell's two interfaces. The interface energy is against the bulk semiconductor and the strained contact, whose strain energy is the learned potential's, at the chemical potentials given, which are in the middle of any range that is left free, and against the pure element for any added atoms. That with no reservoir has each cell at the potentials that favour it least, of those that the two crystals allow. A relaxation has settled once its forces are under 0.12 eV/Å and the next step promises under 0.03 eV, or once they are under 0.35 eV/Å and two steps have gained under 0.03 eV.", "check_against_measurements": {"summary": "This method failed its comparison with measurements on such contacts. Against published barriers of 12 compound contacts on Si and Ge, half of them sputtered nitrides and most with one reading, it was 0.30 eV off (root mean square). The difference between two contacts was 0.36 eV off, which is worse than the 0.26 eV of predicting none, and had the right sign in only 7 of 18 pairs that differ by 0.2 eV or more. Three of the nitrides, including the worst miss, had an amorphous layer at the interface, which the calculation lacks, but it fails without them too. SiGe and interface energies are unchecked. So these values are this method's, and aren't known to be a real contact's.", "properties": {}}, "known_limit": "In the comparison with measurements, six of the seven contacts on Ge whose electron barriers were calculated under 0.35 eV measure 0.49 to 0.60 eV. So a low calculated electron barrier on Ge, or a high one for holes, is probably not a real contact's.", "notes": ["every interface is clean and at 0 K; the search lets the outer 3 to 4 Å of each crystal mix, which for a reactive metal can take up most or all of the contact, as that may be only 11 Å thick", "the search is short and can miss the lowest arrangement, and the barriers have no image lowering or band bending", "the k-mesh is shifted to leave out the zone's centre, so states at a band's very edge aren't sampled; a negative barrier means that the Fermi level lies in the band, and its size is rough", "VASP supplied the band edges' small steps from the k-mesh to the true extrema, and the spin–orbit shift"], "caution": "Some of these results are doubtful; see the notes after them.", "electron_barrier_eV": 0.64, "hole_barrier_eV": 0.01, "hse06_band_gap_eV": 0.65, "interface_energy_J_per_m2": 0.03, "interface_energy_with_no_reservoir_J_per_m2": 0.3, "values_are": "means over the cells", "cells_without_a_result": 0, "barrier_standard_error_eV": 0.1, "barrier_standard_error_is": "from the 0.14 eV by which such a contact's cells usually scatter", "chemical_potentials_against_the_elements_eV": {"Ge": 0.0, "W": -0.56, "Rh": -0.19}, "cells": [{"contact_face": "(10-10)", "contact_strains_percent": [3.8, -1.9], "area_angstrom2": 96.6, "formula": "Ge103Rh66W16", "electron_barrier_eV": 0.67, "hole_barrier_eV": -0.02, "interface_energy_J_per_m2": 0.07, "k_mesh": [6, 2, 1], "largest_force_eV_per_angstrom": 0.048, "relaxation_settled": true, "thickest_mixed_layer_angstrom": 2.3, "contact_atoms": 82, "contact_atoms_over_3.6_angstrom_from_the_semiconductors": 34, "structure_from_the_learned_potential": {"lattice_angstrom": [[4.013, 4.013, 0.0], [-12.04, 12.04, 0.0], [-2.712, 6.435, 35.585]], "species": ["Rh", "W", "W", "Rh", "Rh", "Rh", "W", "W", "Rh", "Rh", "Rh", "Rh", "Rh", "Rh", "Rh", "Rh", "Rh", "Ge", "Rh", "Rh", "Rh", "Ge", "Rh", "Ge", "Rh", "Ge", "Ge", "Ge", "Rh", "Rh", "Rh", "Ge", "Ge", "Ge", "Ge", "Ge", "Ge", "Ge", "Ge", "Ge", "Ge", "Ge", "Ge", "Ge", "Ge", "Ge", "Ge", "Ge", "Ge", "Ge", "Ge", "Ge", "Ge", "Ge", "Ge", "Ge", "Ge", "Ge", "Ge", "Ge", "Ge", "Ge", "Ge", "Ge", "Ge", "Ge", "Ge", "Ge", "Ge", "Ge", "Ge", "Ge", "Ge", "Ge", "Ge", "Ge", "Ge", "Ge", "Ge", "Ge", "Ge", "Ge", "Ge", "Ge", "Ge", "Ge", "Ge", "Ge", "Ge", "Ge", "Ge", "Ge", "Ge", "Ge", "Ge", "Ge", "Ge", "Ge", "Ge", "Ge", "Ge", "Ge", "Ge", "Ge", "Ge", "Ge", "Ge", "Ge", "Ge", "Ge", "Ge", "Ge", "Ge", "Ge", "Ge", "Ge", "Ge", "Ge", "Rh", "Rh", "Rh", "Ge", "Rh", "Ge", "Ge", "Ge", "Ge", "Ge", "Ge", "Rh", "Rh", "Rh", "Rh", "Rh", "Ge", "Ge", "Ge", "Rh", "Rh", "Rh", "Rh", "Rh", "Rh", "Rh", "Rh", "W", "Rh", "Rh", "W", "W", "Rh", "Rh", "W", "W", "W", "W", "W", "Rh", "Rh", "Rh", "Rh", "Rh", "Rh", "Rh", "Rh", "Rh", "Rh", "Rh", "Rh", "Rh", "Rh", "Rh", "Rh", "Rh", "Rh", "Rh", "Rh", "Rh", "Rh", "Rh", "Rh", "W", "W", "W", "W"], "cartesian_positions_angstrom": [[2.158, 4.476, -13.426], [0.224, 2.516, -13.477], [-5.828, 8.497, -13.375], [-3.864, 10.474, -13.279], [-0.88, 7.408, -13.234], [-6.773, 13.562, -13.138], [-2.803, 5.475, -13.193], [-8.925, 11.481, -13.176], [-5.365, 6.011, -12.622], [-9.407, 14.038, -12.589], [-6.361, 10.987, -12.458], [-2.304, 2.936, -12.534], [-0.346, 4.85, -12.396], [-3.343, 8.008, -12.417], [-11.382, 12.171, -12.42], [-8.234, 8.942, -12.32], [-4.004, 4.479, -10.93], [-0.341, 2.356, -10.931], [-8.057, 12.404, -10.873], [2.198, 4.52, -10.805], [-5.618, 8.788, -10.807], [-4.536, 11.018, -10.698], [-1.924, 6.334, -10.485], [-8.169, 14.823, -10.547], [-9.889, 10.32, -10.414], [-4.251, 6.845, -10.441], [0.533, 6.235, -10.436], [-7.476, 10.15, -10.171], [-2.458, 9.884, -10.152], [-10.275, 13.899, -9.849], [-0.147, 4.186, -9.388], [-5.996, 12.352, -8.93], [-2.468, 4.415, -8.983], [-2.086, 8.026, -8.65], [-6.157, 7.697, -8.542], [-9.896, 11.921, -8.578], [2.149, 3.762, -8.422], [-4.087, 8.004, -7.165], [-4.138, 12.087, -7.167], [-7.888, 12.049, -7.169], [-0.085, 8.088, -7.145], [-11.899, 12.028, -7.071], [0.037, 4.021, -7.014], [-8.001, 10.052, -5.704], [-8.012, 14.019, -5.683], [-4.02, 6.043, -5.682], [-4.05, 10.044, -5.74], [-0.001, 1.993, -5.668], [0.011, 6.077, -5.696], [-2.007, 10.033, -4.257], [-6.02, 10.033, -4.257], [2.007, 6.02, -4.257], [-2.007, 6.02, -4.257], [-6.02, 14.047, -4.257], [2.007, 2.007, -4.257], [-6.02, 8.027, -2.838], [-6.02, 12.04, -2.838], [-2.007, 4.013, -2.838], [-2.007, 8.027, -2.838], [-10.033, 12.04, -2.838], [2.007, 4.013, -2.838], [0.0, 8.027, -1.419], [-4.013, 8.027, -1.419], [4.013, 4.013, -1.419], [0.0, 4.013, -1.419], [-4.013, 12.04, -1.419], [-8.027, 12.04, -1.419], [-4.013, 6.02, 0.0], [-4.013, 10.033, 0.0], [0.0, 2.007, 0.0], [0.0, 6.02, 0.0], [-8.027, 10.033, 0.0], [-8.027, 14.047, 0.0], [2.007, 6.02, 1.419], [-2.007, 6.02, 1.419], [-6.02, 14.047, 1.419], [2.007, 2.007, 1.419], [-2.007, 10.033, 1.419], [-6.02, 10.033, 1.419], [-2.007, 4.013, 2.838], [-2.007, 8.027, 2.838], [-10.033, 12.04, 2.838], [2.007, 4.013, 2.838], [-6.02, 8.027, 2.838], [-6.02, 12.04, 2.838], [4.013, 4.013, 4.257], [0.0, 4.013, 4.257], [-4.013, 12.04, 4.257], [-8.027, 12.04, 4.257], [0.0, 8.027, 4.257], [-4.013, 8.027, 4.257], [0.006, 2.017, 5.711], [0.029, 6.018, 5.691], [-8.095, 10.024, 5.695], [-8.05, 14.044, 5.671], [-3.991, 6.036, 5.694], [-3.992, 10.022, 5.657], [-6.025, 9.951, 7.01], [-1.968, 6.033, 7.124], [-6.011, 6.067, 7.106], [-6.115, 14.018, 7.16], [2.025, 2.042, 7.142], [2.014, 6.032, 7.165], [-6.073, 11.872, 8.457], [-1.929, 8.079, 8.502], [-10.151, 12.075, 8.551], [-1.998, 4.042, 8.591], [-6.099, 8.055, 8.574], [2.045, 4.044, 8.642], [-8.139, 11.56, 9.825], [-3.969, 8.081, 9.838], [0.004, 3.79, 9.999], [-3.985, 3.992, 10.033], [-4.169, 12.187, 10.038], [-0.011, 0.402, 10.163], [-7.316, 13.386, 11.138], [-3.473, 6.112, 11.218], [-3.947, 10.025, 11.343], [-9.008, 9.977, 11.524], [1.709, 4.492, 11.677], [-0.084, 2.247, 11.868], [0.045, 6.324, 11.928], [-7.792, 15.368, 12.331], [-9.777, 13.837, 12.553], [-2.426, 8.829, 13.007], [-5.474, 11.964, 13.07], [-1.713, 3.858, 13.095], [-7.284, 9.806, 13.15], [-4.64, 6.942, 13.231], [-2.042, 6.282, 13.256], [-8.013, 12.393, 13.423], [-4.964, 9.454, 13.515], [-4.1, 4.243, 13.596], [-7.054, 7.377, 13.609], [-1.015, 1.147, 13.846], [-9.908, 10.818, 13.838], [0.873, 3.508, 13.867], [-9.559, 13.98, 15.146], [-0.545, 4.91, 15.25], [-8.624, 8.967, 15.239], [-2.508, 2.791, 15.259], [-3.465, 7.892, 15.217], [-11.593, 11.866, 15.301], [-6.52, 10.958, 15.262], [-5.542, 5.867, 15.283], [-0.982, 7.388, 15.974], [-3.038, 5.357, 15.967], [-6.035, 8.426, 15.969], [-4.027, 10.424, 16.0], [-7.127, 13.387, 16.044], [-9.004, 11.501, 16.056], [-0.004, 2.381, 16.089], [1.949, 4.368, 16.172], [-7.526, 9.928, 17.583], [-10.542, 12.944, 17.561], [-1.542, 3.884, 17.563], [-4.522, 6.91, 17.523], [-5.536, 11.928, 17.616], [-8.573, 14.903, 17.648], [0.459, 5.889, 17.66], [-2.54, 8.89, 17.588], [-8.039, 12.415, 18.405], [0.95, 3.37, 18.429], [-2.05, 6.365, 18.34], [-5.06, 9.406, 18.342], [-10.038, 10.44, 18.351], [-1.029, 1.402, 18.413], [-4.012, 4.393, 18.342], [-7.029, 7.422, 18.32], [-6.566, 10.886, 20.001], [-9.577, 13.894, 19.99], [-0.558, 4.862, 20.0], [-3.554, 7.899, 19.901], [-8.53, 8.922, 19.938], [-11.558, 11.941, 19.963], [-2.511, 2.909, 20.041], [-5.516, 5.914, 19.876], [-6.999, 13.433, 20.72], [1.942, 4.385, 20.778], [-1.03, 7.365, 20.679], [-4.043, 10.449, 20.697], [-9.077, 11.381, 20.774], [-0.028, 2.404, 20.856], [-3.005, 5.406, 20.78], [-6.077, 8.393, 20.764]]}, "structure_relaxed_in_r2scan": {"lattice_angstrom": [[4.013, 4.013, 0.0], [-12.04, 12.04, 0.0], [-2.755, 6.431, 35.53]], "species": ["Rh", "W", "W", "Rh", "Rh", "Rh", "W", "W", "Rh", "Rh", "Rh", "Rh", "Rh", "Rh", "Rh", "Rh", "Rh", "Ge", "Rh", "Rh", "Rh", "Ge", "Rh", "Ge", "Rh", "Ge", "Ge", "Ge", "Rh", "Rh", "Rh", "Ge", "Ge", "Ge", "Ge", "Ge", "Ge", "Ge", "Ge", "Ge", "Ge", "Ge", "Ge", "Ge", "Ge", "Ge", "Ge", "Ge", "Ge", "Ge", "Ge", "Ge", "Ge", "Ge", "Ge", "Ge", "Ge", "Ge", "Ge", "Ge", "Ge", "Ge", "Ge", "Ge", "Ge", "Ge", "Ge", "Ge", "Ge", "Ge", "Ge", "Ge", "Ge", "Ge", "Ge", "Ge", "Ge", "Ge", "Ge", "Ge", "Ge", "Ge", "Ge", "Ge", "Ge", "Ge", "Ge", "Ge", "Ge", "Ge", "Ge", "Ge", "Ge", "Ge", "Ge", "Ge", "Ge", "Ge", "Ge", "Ge", "Ge", "Ge", "Ge", "Ge", "Ge", "Ge", "Ge", "Ge", "Ge", "Ge", "Ge", "Ge", "Ge", "Ge", "Ge", "Ge", "Ge", "Ge", "Rh", "Rh", "Rh", "Ge", "Rh", "Ge", "Ge", "Ge", "Ge", "Ge", "Ge", "Rh", "Rh", "Rh", "Rh", "Rh", "Ge", "Ge", "Ge", "Rh", "Rh", "Rh", "Rh", "Rh", "Rh", "Rh", "Rh", "W", "Rh", "Rh", "W", "W", "Rh", "Rh", "W", "W", "W", "W", "W", "Rh", "Rh", "Rh", "Rh", "Rh", "Rh", "Rh", "Rh", "Rh", "Rh", "Rh", "Rh", "Rh", "Rh", "Rh", "Rh", "Rh", "Rh", "Rh", "Rh", "Rh", "Rh", "Rh", "Rh", "W", "W", "W", "W"], "cartesian_positions_angstrom": [[2.2, 4.499, -13.414], [0.266, 2.529, -13.497], [-5.808, 8.493, -13.397], [-3.804, 10.523, -13.377], [-0.825, 7.46, -13.212], [-6.738, 13.567, -13.11], [-2.772, 5.502, -13.224], [-8.874, 11.509, -13.239], [-5.32, 6.036, -12.604], [-9.34, 14.054, -12.615], [-6.325, 10.996, -12.471], [-2.268, 2.993, -12.552], [-0.344, 4.883, -12.398], [-3.308, 8.041, -12.424], [-11.312, 12.202, -12.429], [-8.187, 8.993, -12.318], [-3.911, 4.518, -10.952], [-0.352, 2.426, -10.919], [-8.123, 12.366, -10.897], [2.274, 4.538, -10.81], [-5.612, 8.813, -10.837], [-4.261, 10.864, -11.02], [-1.872, 6.361, -10.424], [-8.107, 14.804, -10.579], [-9.842, 10.124, -10.354], [-4.176, 6.897, -10.446], [0.599, 6.265, -10.49], [-7.4, 10.196, -10.101], [-2.295, 9.858, -10.076], [-10.265, 13.902, -9.886], [-0.086, 4.252, -9.395], [-6.19, 12.398, -8.718], [-2.412, 4.444, -8.957], [-2.037, 8.013, -8.56], [-6.141, 7.707, -8.534], [-9.9, 11.895, -8.633], [2.184, 3.728, -8.457], [-4.087, 8.012, -7.138], [-4.174, 12.035, -7.201], [-8.01, 12.065, -7.069], [-0.026, 8.079, -7.111], [-11.882, 12.021, -7.075], [0.113, 4.014, -7.01], [-8.019, 10.012, -5.707], [-8.032, 14.047, -5.645], [-4.022, 6.046, -5.663], [-4.044, 10.039, -5.725], [-0.006, 1.987, -5.678], [0.013, 6.066, -5.684], [-2.007, 10.033, -4.257], [-6.02, 10.033, -4.257], [2.007, 6.02, -4.257], [-2.007, 6.02, -4.257], [-6.02, 14.047, -4.257], [2.007, 2.007, -4.257], [-6.02, 8.027, -2.838], [-6.02, 12.04, -2.838], [-2.007, 4.013, -2.838], [-2.007, 8.027, -2.838], [-10.033, 12.04, -2.838], [2.007, 4.013, -2.838], [0.0, 8.027, -1.419], [-4.013, 8.027, -1.419], [4.013, 4.013, -1.419], [0.0, 4.013, -1.419], [-4.013, 12.04, -1.419], [-8.027, 12.04, -1.419], [-4.013, 6.02, 0.0], [-4.013, 10.033, 0.0], [0.0, 2.007, 0.0], [0.0, 6.02, 0.0], [-8.027, 10.033, 0.0], [-8.027, 14.047, 0.0], [2.007, 6.02, 1.419], [-2.007, 6.02, 1.419], [-6.02, 14.047, 1.419], [2.007, 2.007, 1.419], [-2.007, 10.033, 1.419], [-6.02, 10.033, 1.419], [-2.007, 4.013, 2.838], [-2.007, 8.027, 2.838], [-10.033, 12.04, 2.838], [2.007, 4.013, 2.838], [-6.02, 8.027, 2.838], [-6.02, 12.04, 2.838], [4.013, 4.013, 4.257], [0.0, 4.013, 4.257], [-4.013, 12.04, 4.257], [-8.027, 12.04, 4.257], [0.0, 8.027, 4.257], [-4.013, 8.027, 4.257], [0.013, 2.013, 5.692], [0.033, 6.022, 5.69], [-8.088, 10.018, 5.696], [-8.031, 14.036, 5.663], [-3.997, 6.03, 5.699], [-3.995, 10.018, 5.656], [-6.023, 9.934, 7.014], [-1.966, 6.02, 7.118], [-6.022, 6.044, 7.115], [-6.1, 13.989, 7.16], [2.034, 1.994, 7.102], [2.037, 6.028, 7.137], [-6.076, 11.85, 8.465], [-1.965, 8.052, 8.511], [-10.138, 12.046, 8.547], [-1.968, 4.033, 8.586], [-6.11, 8.031, 8.584], [2.053, 4.009, 8.564], [-8.135, 11.556, 9.852], [-3.998, 8.018, 9.879], [0.068, 3.773, 9.984], [-3.982, 3.966, 9.997], [-4.175, 12.174, 10.023], [-0.028, 0.364, 10.108], [-7.309, 13.482, 11.034], [-3.457, 6.038, 11.283], [-3.89, 10.006, 11.34], [-9.016, 9.938, 11.518], [1.694, 4.498, 11.733], [-0.065, 2.183, 11.812], [0.05, 6.344, 11.883], [-7.826, 15.375, 12.349], [-9.793, 13.82, 12.52], [-2.43, 8.843, 13.032], [-5.478, 11.961, 13.075], [-1.695, 3.866, 13.104], [-7.272, 9.853, 13.137], [-4.655, 6.994, 13.242], [-1.986, 6.323, 13.266], [-7.966, 12.497, 13.447], [-4.955, 9.495, 13.524], [-4.062, 4.352, 13.546], [-7.074, 7.425, 13.621], [-1.005, 1.216, 13.851], [-9.886, 10.894, 13.798], [0.843, 3.486, 13.843], [-9.563, 14.037, 15.116], [-0.541, 4.942, 15.232], [-8.617, 9.035, 15.211], [-2.554, 2.834, 15.237], [-3.476, 7.894, 15.223], [-11.593, 11.871, 15.274], [-6.532, 10.974, 15.246], [-5.546, 5.896, 15.271], [-1.003, 7.424, 15.959], [-3.039, 5.368, 15.902], [-6.059, 8.452, 15.938], [-4.037, 10.46, 15.954], [-7.127, 13.407, 16.018], [-9.02, 11.542, 16.01], [-0.029, 2.389, 16.004], [1.943, 4.408, 16.15], [-7.543, 9.947, 17.555], [-10.558, 12.948, 17.511], [-1.561, 3.909, 17.525], [-4.534, 6.932, 17.495], [-5.531, 11.958, 17.57], [-8.58, 14.928, 17.592], [0.442, 5.909, 17.608], [-2.559, 8.932, 17.558], [-8.032, 12.443, 18.326], [0.933, 3.39, 18.353], [-2.064, 6.397, 18.272], [-5.073, 9.431, 18.298], [-10.055, 10.459, 18.31], [-1.044, 1.414, 18.344], [-4.032, 4.414, 18.286], [-7.034, 7.449, 18.288], [-6.562, 10.929, 19.959], [-9.559, 13.94, 19.908], [-0.569, 4.886, 19.964], [-3.561, 7.93, 19.874], [-8.542, 8.945, 19.921], [-11.588, 11.938, 19.916], [-2.531, 2.919, 19.99], [-5.533, 5.927, 19.852], [-7.016, 13.463, 20.678], [1.942, 4.397, 20.717], [-1.05, 7.394, 20.613], [-4.04, 10.467, 20.646], [-9.065, 11.413, 20.694], [-0.046, 2.433, 20.781], [-3.02, 5.424, 20.716], [-6.089, 8.416, 20.714]]}}, {"contact_face": "(10-10)", "contact_strains_percent": [5.8, -3.8], "area_angstrom2": 96.6, "formula": "Ge115Rh65W16", "electron_barrier_eV": 0.62, "hole_barrier_eV": 0.04, "interface_energy_J_per_m2": -0.02, "k_mesh": [4, 4, 1], "largest_force_eV_per_angstrom": 0.054, "relaxation_settled": true, "thickest_mixed_layer_angstrom": 3.0, "contact_atoms": 81, "contact_atoms_over_3.6_angstrom_from_the_semiconductors": 32, "structure_from_the_learned_potential": {"lattice_angstrom": [[4.013, 8.027, 0.0], [-8.027, 8.027, 0.0], [-0.769, -5.371, 37.997]], "species": ["Rh", "Rh", "W", "Rh", "Rh", "W", "W", "W", "Rh", "Rh", "Rh", "Rh", "Rh", "Rh", "Rh", "Rh", "Ge", "Ge", "Ge", "Rh", "Ge", "Rh", "Ge", "Rh", "Ge", "Ge", "Rh", "Ge", "Rh", "Rh", "Rh", "Rh", "Ge", "Ge", "Ge", "Ge", "Ge", "Ge", "Ge", "Ge", "Ge", "Ge", "Ge", "Ge", "Ge", "Ge", "Ge", "Ge", "Ge", "Ge", "Ge", "Ge", "Ge", "Ge", "Ge", "Ge", "Ge", "Ge", "Ge", "Ge", "Ge", "Ge", "Ge", "Ge", "Ge", "Ge", "Ge", "Ge", "Ge", "Ge", "Ge", "Ge", "Ge", "Ge", "Ge", "Ge", "Ge", "Ge", "Ge", "Ge", "Ge", "Ge", "Ge", "Ge", "Ge", "Ge", "Ge", "Ge", "Ge", "Ge", "Ge", "Ge", "Ge", "Ge", "Ge", "Ge", "Ge", "Ge", "Ge", "Ge", "Ge", "Ge", "Ge", "Ge", "Ge", "Ge", "Ge", "Ge", "Ge", "Ge", "Ge", "Ge", "Ge", "Ge", "Ge", "Ge", "Ge", "Ge", "Ge", "Ge", "Ge", "Ge", "Ge", "Ge", "Ge", "Ge", "Ge", "Ge", "Rh", "Ge", "Rh", "Ge", "Rh", "Rh", "Ge", "Ge", "Rh", "Ge", "Ge", "Ge", "Ge", "Rh", "Rh", "Rh", "Rh", "Ge", "Ge", "Ge", "Rh", "Rh", "Rh", "Rh", "Rh", "Rh", "Rh", "Rh", "W", "Rh", "Rh", "W", "W", "Rh", "Rh", "W", "Rh", "Rh", "Rh", "Rh", "W", "W", "W", "W", "Rh", "Rh", "Rh", "Rh", "Rh", "Rh", "Rh", "Rh", "Rh", "Rh", "Rh", "Rh", "Rh", "Rh", "Rh", "Rh", "W", "W", "W", "W", "Rh", "Rh", "Rh", "Rh"], "cartesian_positions_angstrom": [[-4.285, 5.252, -15.732], [2.772, 7.306, -15.726], [0.25, 8.316, -15.77], [0.779, 3.279, -15.627], [-2.24, 9.275, -15.681], [-4.73, 10.282, -15.682], [-1.724, 4.275, -15.632], [-2.798, 14.281, -15.637], [-2.035, 6.734, -14.936], [0.485, 5.856, -14.883], [-4.523, 7.766, -14.781], [-6.996, 8.793, -14.859], [-2.506, 11.82, -14.816], [-5.054, 12.761, -14.855], [0.061, 10.762, -14.823], [-1.421, 1.824, -14.704], [1.63, 7.788, -13.51], [-3.667, 5.45, -13.445], [-3.189, 9.264, -13.371], [-4.145, 14.907, -13.319], [0.305, 3.619, -13.222], [-0.754, 8.537, -13.272], [-6.034, 7.984, -12.729], [-5.471, 10.532, -13.06], [-1.175, 11.086, -12.759], [-2.232, 3.086, -12.721], [-1.385, 5.404, -12.586], [-4.175, 12.496, -12.552], [-1.971, 13.344, -12.441], [1.603, 5.561, -12.363], [0.093, 1.422, -11.82], [-3.946, 7.12, -11.708], [-0.109, 6.979, -11.239], [-0.018, 9.541, -11.028], [-4.036, 9.485, -10.954], [-3.942, 15.081, -10.884], [-6.295, 10.026, -10.09], [-2.27, 6.145, -10.151], [-5.632, 6.117, -10.107], [-1.694, 1.914, -10.132], [2.005, 6.031, -9.942], [-2.013, 10.06, -9.68], [-2.002, 4.037, -8.744], [-6.024, 8.063, -8.542], [1.984, 3.982, -8.599], [-1.936, 12.192, -8.529], [1.994, 8.053, -8.487], [-2.02, 7.97, -8.413], [-0.037, 4.036, -7.19], [-4.008, 12.065, -7.159], [-3.936, 4.008, -7.143], [-8.022, 8.002, -7.094], [-4.048, 8.034, -7.061], [0.004, 8.022, -7.051], [-0.007, 2.021, -5.714], [0.004, 5.997, -5.68], [0.006, 10.048, -5.676], [-4.007, 6.007, -5.682], [-4.009, 10.061, -5.687], [-4.022, 14.037, -5.674], [-6.02, 6.02, -4.257], [-6.02, 10.033, -4.257], [2.007, 6.02, -4.257], [-2.007, 2.007, -4.257], [-2.007, 6.02, -4.257], [-2.007, 10.033, -4.257], [-6.02, 8.027, -2.838], [-6.02, 12.04, -2.838], [2.007, 8.027, -2.838], [-2.007, 4.013, -2.838], [-2.007, 8.027, -2.838], [-2.007, 12.04, -2.838], [-4.013, 4.013, -1.419], [-4.013, 8.027, -1.419], [-4.013, 12.04, -1.419], [-8.027, 8.027, -1.419], [0.0, 4.013, -1.419], [0.0, 8.027, -1.419], [-4.013, 6.02, 0.0], [-4.013, 10.033, 0.0], [-4.013, 14.047, 0.0], [0.0, 2.007, 0.0], [0.0, 6.02, 0.0], [0.0, 10.033, 0.0], [-2.007, 2.007, 1.419], [-2.007, 6.02, 1.419], [-2.007, 10.033, 1.419], [-6.02, 6.02, 1.419], [-6.02, 10.033, 1.419], [2.007, 6.02, 1.419], [-2.007, 4.013, 2.838], [-2.007, 8.027, 2.838], [-2.007, 12.04, 2.838], [-6.02, 8.027, 2.838], [-6.02, 12.04, 2.838], [2.007, 8.027, 2.838], [-8.027, 8.027, 4.257], [0.0, 4.013, 4.257], [0.0, 8.027, 4.257], [-4.013, 4.013, 4.257], [-4.013, 8.027, 4.257], [-4.013, 12.04, 4.257], [-0.024, 2.031, 5.707], [-0.012, 6.009, 5.669], [0.019, 10.029, 5.718], [-3.994, 6.016, 5.676], [-4.039, 10.041, 5.732], [-4.004, 14.035, 5.625], [2.032, 5.973, 7.013], [-6.034, 6.038, 7.038], [-2.0, 6.006, 7.133], [-1.998, 9.983, 7.154], [-6.076, 10.148, 7.182], [2.015, 9.992, 7.2], [-6.14, 8.064, 8.432], [-1.972, 12.064, 8.476], [2.032, 7.867, 8.487], [-2.0, 7.973, 8.62], [-1.937, 4.017, 8.619], [-5.956, 12.177, 8.674], [-4.166, 8.027, 9.813], [0.064, 7.495, 9.932], [-4.056, 4.404, 9.972], [-3.982, 15.64, 10.005], [0.128, 5.002, 10.082], [-3.797, 12.342, 10.112], [-4.448, 10.125, 11.004], [2.658, 9.334, 11.162], [-1.72, 3.772, 11.126], [-4.868, 6.307, 11.458], [2.073, 4.26, 11.512], [0.036, 10.548, 11.516], [-3.375, 14.02, 11.837], [0.633, 8.226, 12.185], [0.049, 2.898, 12.598], [2.279, 6.439, 12.647], [-5.923, 9.736, 12.882], [-3.398, 9.409, 13.193], [-2.614, 4.708, 13.245], [-2.245, 12.29, 13.268], [-1.334, 7.331, 13.303], [3.469, 8.504, 13.513], [-3.732, 6.911, 13.597], [-1.155, 10.226, 13.575], [-0.106, 5.115, 13.641], [-6.286, 7.457, 13.775], [-5.68, 12.031, 13.914], [1.228, 9.596, 14.074], [-4.268, 4.492, 15.101], [0.774, 2.494, 15.242], [2.714, 6.395, 15.242], [0.267, 7.435, 15.262], [-4.788, 9.267, 15.27], [-2.778, 13.476, 15.272], [-1.751, 3.386, 15.271], [-2.233, 8.481, 15.37], [-2.479, 10.949, 16.062], [-1.997, 5.917, 15.984], [-7.105, 7.963, 16.096], [0.541, 4.957, 16.151], [-4.532, 6.875, 16.147], [-4.93, 11.893, 16.142], [-0.022, 9.995, 16.137], [2.555, 8.886, 16.193], [-3.539, 8.956, 17.648], [-1.506, 12.912, 17.593], [1.518, 6.933, 17.651], [-0.479, 2.919, 17.625], [-1.002, 7.927, 17.579], [-2.986, 3.954, 17.527], [-4.024, 13.946, 17.602], [-6.026, 9.924, 17.579], [-1.305, 10.401, 18.436], [-3.268, 6.405, 18.391], [-0.272, 0.388, 18.474], [1.776, 4.4, 18.445], [1.25, 9.486, 18.434], [-0.726, 5.451, 18.41], [-5.773, 7.438, 18.424], [-3.731, 11.471, 18.487], [0.276, 7.442, 20.0], [-1.729, 3.46, 19.952], [-2.725, 13.461, 20.012], [-4.744, 9.445, 19.997], [-2.284, 8.386, 19.968], [-4.266, 4.387, 19.964], [2.753, 6.411, 20.03], [0.754, 2.397, 19.96], [-0.016, 9.921, 20.822], [-2.018, 5.909, 20.864], [-7.047, 7.938, 20.845], [-4.993, 11.953, 20.842], [2.5, 8.95, 20.765], [0.551, 4.923, 20.818], [-4.514, 6.912, 20.794], [-2.486, 10.913, 20.844]]}, "structure_relaxed_in_r2scan": {"lattice_angstrom": [[4.013, 8.027, 0.0], [-8.027, 8.027, 0.0], [-0.807, -5.395, 37.947]], "species": ["Rh", "Rh", "W", "Rh", "Rh", "W", "W", "W", "Rh", "Rh", "Rh", "Rh", "Rh", "Rh", "Rh", "Rh", "Ge", "Ge", "Ge", "Rh", "Ge", "Rh", "Ge", "Rh", "Ge", "Ge", "Rh", "Ge", "Rh", "Rh", "Rh", "Rh", "Ge", "Ge", "Ge", "Ge", "Ge", "Ge", "Ge", "Ge", "Ge", "Ge", "Ge", "Ge", "Ge", "Ge", "Ge", "Ge", "Ge", "Ge", "Ge", "Ge", "Ge", "Ge", "Ge", "Ge", "Ge", "Ge", "Ge", "Ge", "Ge", "Ge", "Ge", "Ge", "Ge", "Ge", "Ge", "Ge", "Ge", "Ge", "Ge", "Ge", "Ge", "Ge", "Ge", "Ge", "Ge", "Ge", "Ge", "Ge", "Ge", "Ge", "Ge", "Ge", "Ge", "Ge", "Ge", "Ge", "Ge", "Ge", "Ge", "Ge", "Ge", "Ge", "Ge", "Ge", "Ge", "Ge", "Ge", "Ge", "Ge", "Ge", "Ge", "Ge", "Ge", "Ge", "Ge", "Ge", "Ge", "Ge", "Ge", "Ge", "Ge", "Ge", "Ge", "Ge", "Ge", "Ge", "Ge", "Ge", "Ge", "Ge", "Ge", "Ge", "Ge", "Ge", "Ge", "Ge", "Rh", "Ge", "Rh", "Ge", "Rh", "Rh", "Ge", "Ge", "Rh", "Ge", "Ge", "Ge", "Ge", "Rh", "Rh", "Rh", "Rh", "Ge", "Ge", "Ge", "Rh", "Rh", "Rh", "Rh", "Rh", "Rh", "Rh", "Rh", "W", "Rh", "Rh", "W", "W", "Rh", "Rh", "W", "Rh", "Rh", "Rh", "Rh", "W", "W", "W", "W", "Rh", "Rh", "Rh", "Rh", "Rh", "Rh", "Rh", "Rh", "Rh", "Rh", "Rh", "Rh", "Rh", "Rh", "Rh", "Rh", "W", "W", "W", "W", "Rh", "Rh", "Rh", "Rh"], "cartesian_positions_angstrom": [[-4.279, 5.294, -15.701], [2.776, 7.337, -15.683], [0.267, 8.346, -15.719], [0.818, 3.278, -15.619], [-2.211, 9.279, -15.67], [-4.713, 10.332, -15.662], [-1.691, 4.332, -15.614], [-2.772, 14.31, -15.612], [-2.013, 6.749, -14.851], [0.523, 5.861, -14.868], [-4.51, 7.793, -14.757], [-7.016, 8.802, -14.82], [-2.487, 11.845, -14.782], [-5.021, 12.803, -14.827], [0.073, 10.82, -14.774], [-1.412, 1.849, -14.657], [1.665, 7.806, -13.456], [-3.698, 5.426, -13.418], [-3.189, 9.303, -13.373], [-4.117, 14.891, -13.306], [0.263, 3.661, -13.234], [-0.734, 8.643, -13.266], [-6.01, 7.982, -12.719], [-5.51, 10.574, -13.113], [-1.212, 11.106, -12.724], [-2.253, 3.098, -12.709], [-1.465, 5.42, -12.423], [-4.204, 12.488, -12.482], [-2.012, 13.335, -12.309], [1.58, 5.57, -12.341], [0.113, 1.377, -11.816], [-3.916, 7.148, -11.759], [-0.088, 7.056, -11.276], [-0.039, 9.548, -10.957], [-4.084, 9.54, -10.984], [-3.858, 15.016, -10.865], [-6.32, 9.986, -10.044], [-2.319, 6.12, -10.11], [-5.494, 6.098, -10.041], [-1.684, 1.901, -10.129], [2.075, 6.027, -9.927], [-2.066, 10.094, -9.686], [-2.019, 4.007, -8.713], [-6.039, 8.043, -8.506], [1.982, 3.966, -8.579], [-1.924, 12.186, -8.474], [1.98, 8.045, -8.487], [-2.033, 7.98, -8.435], [-0.041, 4.04, -7.177], [-4.012, 12.063, -7.14], [-3.935, 3.979, -7.105], [-8.044, 7.992, -7.079], [-4.045, 8.011, -7.047], [-0.011, 8.027, -7.062], [-0.008, 2.022, -5.71], [0.002, 6.003, -5.682], [0.002, 10.03, -5.661], [-4.004, 5.989, -5.67], [-4.006, 10.052, -5.686], [-4.028, 14.031, -5.663], [-6.02, 6.02, -4.257], [-6.02, 10.033, -4.257], [2.007, 6.02, -4.257], [-2.007, 2.007, -4.257], [-2.007, 6.02, -4.257], [-2.007, 10.033, -4.257], [-6.02, 8.027, -2.838], [-6.02, 12.04, -2.838], [2.007, 8.027, -2.838], [-2.007, 4.013, -2.838], [-2.007, 8.027, -2.838], [-2.007, 12.04, -2.838], [-4.013, 4.013, -1.419], [-4.013, 8.027, -1.419], [-4.013, 12.04, -1.419], [-8.027, 8.027, -1.419], [0.0, 4.013, -1.419], [0.0, 8.027, -1.419], [-4.013, 6.02, 0.0], [-4.013, 10.033, 0.0], [-4.013, 14.047, 0.0], [0.0, 2.007, 0.0], [0.0, 6.02, 0.0], [0.0, 10.033, 0.0], [-2.007, 2.007, 1.419], [-2.007, 6.02, 1.419], [-2.007, 10.033, 1.419], [-6.02, 6.02, 1.419], [-6.02, 10.033, 1.419], [2.007, 6.02, 1.419], [-2.007, 4.013, 2.838], [-2.007, 8.027, 2.838], [-2.007, 12.04, 2.838], [-6.02, 8.027, 2.838], [-6.02, 12.04, 2.838], [2.007, 8.027, 2.838], [-8.027, 8.027, 4.257], [0.0, 4.013, 4.257], [0.0, 8.027, 4.257], [-4.013, 4.013, 4.257], [-4.013, 8.027, 4.257], [-4.013, 12.04, 4.257], [-0.014, 2.033, 5.694], [0.004, 6.004, 5.66], [0.023, 10.028, 5.708], [-3.984, 6.02, 5.669], [-4.026, 10.044, 5.722], [-3.994, 14.031, 5.627], [2.04, 5.968, 7.012], [-6.014, 6.046, 7.03], [-1.978, 6.027, 7.112], [-1.988, 9.994, 7.141], [-6.058, 10.138, 7.154], [2.026, 9.982, 7.178], [-6.131, 8.066, 8.414], [-1.946, 12.074, 8.451], [2.042, 7.864, 8.485], [-1.962, 7.99, 8.606], [-1.964, 4.024, 8.565], [-5.919, 12.15, 8.666], [-4.136, 8.039, 9.779], [0.082, 7.487, 9.94], [-4.043, 4.408, 9.971], [-3.977, 15.688, 9.989], [0.149, 4.982, 10.052], [-3.745, 12.353, 10.116], [-4.471, 10.151, 10.95], [2.684, 9.343, 11.227], [-1.754, 3.761, 11.041], [-4.83, 6.327, 11.443], [2.054, 4.257, 11.491], [0.021, 10.5, 11.505], [-3.338, 14.06, 11.818], [0.651, 8.174, 12.231], [0.076, 2.972, 12.568], [2.337, 6.444, 12.602], [-5.896, 9.76, 12.865], [-3.435, 9.321, 13.179], [-2.535, 4.664, 13.229], [-2.139, 12.376, 13.227], [-1.347, 7.344, 13.302], [3.39, 8.544, 13.59], [-3.688, 6.818, 13.607], [-1.229, 10.242, 13.555], [-0.031, 5.184, 13.63], [-6.29, 7.497, 13.811], [-5.61, 12.055, 13.894], [1.159, 9.634, 14.065], [-4.262, 4.516, 15.093], [0.783, 2.533, 15.21], [2.635, 6.338, 15.211], [0.249, 7.478, 15.291], [-4.84, 9.245, 15.27], [-2.779, 13.499, 15.253], [-1.76, 3.404, 15.253], [-2.27, 8.46, 15.355], [-2.506, 10.936, 16.085], [-2.017, 5.915, 16.051], [-7.15, 7.988, 16.105], [0.517, 4.946, 16.152], [-4.558, 6.883, 16.142], [-4.929, 11.885, 16.141], [-0.052, 10.029, 16.134], [2.528, 8.881, 16.185], [-3.558, 8.97, 17.64], [-1.529, 12.923, 17.579], [1.497, 6.943, 17.658], [-0.521, 2.922, 17.62], [-1.03, 7.941, 17.564], [-3.01, 3.963, 17.524], [-4.054, 13.953, 17.562], [-6.057, 9.936, 17.554], [-1.329, 10.407, 18.428], [-3.287, 6.424, 18.392], [-0.315, 0.384, 18.451], [1.74, 4.403, 18.429], [1.221, 9.496, 18.428], [-0.73, 5.465, 18.404], [-5.789, 7.448, 18.411], [-3.761, 11.488, 18.485], [0.261, 7.453, 20.012], [-1.738, 3.475, 19.959], [-2.738, 13.477, 19.989], [-4.774, 9.443, 20.0], [-2.307, 8.407, 19.968], [-4.287, 4.397, 19.95], [2.722, 6.413, 20.032], [0.73, 2.402, 19.952], [-0.036, 9.928, 20.823], [-2.036, 5.924, 20.844], [-7.057, 7.946, 20.836], [-5.018, 11.949, 20.817], [2.474, 8.965, 20.76], [0.513, 4.925, 20.801], [-4.528, 6.908, 20.773], [-2.504, 10.935, 20.832]]}}], "notes_on_the_results": {"notes": ["at hole barriers under 0.02 eV the Fermi level is inside r²SCAN's own valence band, whose holes may hold the barrier up", "in all of its cells the two crystals have mixed, so the interface isn't abrupt: the barrier there is that of the mixed layer found, and not of the contact's own crystal and face, and the interface energy includes the heat of that reaction, as far as this thin cell and short search let it go", "the search could add or remove atoms at the chemical potentials given, as if from a reservoir, and the interface energy includes what that gained; had the two crystals been their only source, with pure elements left over, the same cells would give 0.30 J/m², or less if those elements reacted in turn"]}, "run_times": ["structure search with the learned potential PET-MAD, 4 runs (158 to 196 atoms): 668 to 1,321 s each on 16 vCPUs (AMD EPYC).", "r²SCAN relaxation in our DFT code (185 atoms): 554 s on 16 vCPUs (Intel Xeon).", "r²SCAN single point in our DFT code (185 atoms): 474 s on 60 vCPUs (AMD EPYC).", "r²SCAN relaxation in our DFT code (196 atoms): 202 s on 60 vCPUs (Intel Xeon).", "r²SCAN single point in our DFT code (196 atoms): 333 s on 60 vCPUs (AMD EPYC)."]}